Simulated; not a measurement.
{"formula": "UCoAs2", "space_group": "P4/nmm", "property": "Bader charges", "method": {"name": "r²SCAN, with Bader's analysis of the density", "program": "our DFT code", "known_error": "In our tests on over 100 crystals, our DFT code's and VASP's mean charges of an element differed by 0.01 e in the median, and by about 0.3 e at most, in perchlorates, where our DFT code's match a calculation with all the electrons."}, "notes": ["Sites are numbered by element in the order of the structure's list, and are given only where an element's atoms differ by 0.05 e or more.", "A Bader charge is not an oxidation state: in a salt it's usually smaller, and in an alloy it also counts how the atoms share the space.", "Our own script averages the atoms' charges, and gives any maximum of the density on a bond between two like atoms of a non-metal or metalloid to those atoms.", "Electrons between the atoms, as in an electride, count as an atom's unless the density has a maximum there.", "The values leave out spin–orbit coupling.", "The remaining notes are on the crystal's structure and ground state.", "A partly filled 5f shell has several states in r²SCAN, and a calculation can end in one that is up to 0.1 eV per atom above the lowest, with another gap and another ranking of the magnetic orders. In our tests, r²SCAN's volumes for metals with moments on uranium ran from 4% too small to 7% too large.", "DFT can miss strong correlation in the 5f bands of uranium, so the real states at the Fermi level may be quite different.", "r²SCAN can give a metal moments that are too large, or that the real one lacks, and can choose the wrong order."], "caution": "The crystal's structure or ground state is in some doubt; see the notes after the results.", "values": {"mean_charges_e": {"U": 1.59, "Co": -0.03, "As": -0.78}, "charges_of_unlike_sites_e": {"As1": -0.62, "As2": -0.94}, "mean_basin_volumes_Å3": {"U": 19.5, "Co": 11.8, "As": 20.6}}, "structure": {"origin_choice": 2, "cell": {"a": 4.016, "c": 8.989}, "sites": [["U", "2c", 0.25, 0.25, 0.2484], ["Co", "2a", 0.75, 0.25, 0], ["As", "2b", 0.75, 0.25, 0.5], ["As", "2c", 0.25, 0.25, 0.8518]], "relaxed_in": "r²SCAN", "starting_structure": "a measured one from the Crystallography Open Database"}, "ground_state": {"method": "r²SCAN", "program": "our DFT code", "energy_above_hull_meV_per_atom": 0, "magnetic_order": "ferrimagnetic", "kind_of_order_is_decided_in_this_method": false}, "notes_on_the_results": {"notes": ["The remaining notes are on the crystal's structure and ground state.", "The ground state's moments on uranium are the spins alone, without the orbital moments that spin–orbit coupling brings. The real moments on uranium, and their order, may be quite different, and in many such metals they vanish.", "The magnetic order is undecided, since the lowest states are too close to rank with confidence."]}, "run_times": {"this_property": ["Our DFT code, r²SCAN single point with Bader charges (8 atoms, 648 k-points, spin-polarised): 82 s on 4 vCPUs (AMD EPYC)."]}}